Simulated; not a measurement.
{"fragment": "CH3C(CH2)CH2", "formula": "C4H7", "face": "W(110)", "about": "Part of a network of reactions for the thermal atomic layer deposition of W on itself. The slab was cut from the crystal at rev-vdW-DF2's lattice (a = 3.172 Å), and is 6.7 Å thick, with its lowest 50% of atoms held. In rev-vdW-DF2's tests of this slab with Cl, CO and an adatom, a finer k-mesh than the energies' moved an energy of adsorption by up to 0.04 eV (2.1%), a wider cell (where the site was the same) by 0.010 eV (0.5%), and more held layers by 0.02 eV (0.8%), where the percentages are of those energies' mean size.", "method": "Plane-wave PAW DFT. rev-vdW-DF2 made the structures and vibrations, from starts that learned potentials proposed, and r²SCAN+rVV10, optB88-vdW and RPBE are single points on those structures. optB88-vdW is close kin to rev-vdW-DF2, so their agreement shows little, and RPBE has no dispersion, so it binds large fragments too weakly. A star marks what is adsorbed. Each fragment is alone in its cell on a clean face, where a film that grows is crowded and rough. Energies are electronic, with no zero-point energy unless they say so. The slab is W64, with its lowest 32 atoms held, in a cell of 1.14 nm² by 25 Å, with a dipole correction. Its k-mesh is 3×3 for structures and 3×3 for energies, which are extrapolated from a Gaussian smearing of 0.2 eV. Each energy had a search for lower electronic states. rev-vdW-DF2's also tested for a magnet, and the other methods have spin only where it found one. Free molecules and solids were relaxed in rev-vdW-DF2 too, in cells and meshes of their own, and each method has one cutoff for them and the slab. Atoms count as bonded within 1.22 times the sum of their covalent radii plus 0.1 Å, and hollows of different stacking aren't told apart. Wavenumbers are with the slab held still, so by the reduced mass the stretch of a bond to one of its atoms is too low, by up to about half where that atom is much the lighter.", "search": "The learned potential PET-MAD relaxed 112 starts, which were made by docking it at random sites. It then tried 64 changes to the lowest. Another learned potential relaxed 144 more starts. DFT relaxed 3 of the proposed structures.", "known_errors": ["Against 9 binding energies of H, O and small molecules on Ru, Rh and Ir, derived from measurements, the mean absolute error was 0.33 eV (29% of the mean size) in rev-vdW-DF2, 0.49 (43%) in r²SCAN+rVV10, 0.33 (29%) in optB88-vdW and 0.29 (25%) in RPBE. In rev-vdW-DF2, all of them were too strong. RPBE's error is mostly that of NH₃ and two alkanes, which it binds too weakly or not at all. In rev-vdW-DF2, 7 differences between them of over 0.2 eV (0.61 on average) were 25% off, and 100% had the right sign. So rev-vdW-DF2 missed our pass mark (0.2 eV and 25%, with differences under 50% off and 85% right in sign). Trends between faces are barely tested. No measured case had a halogen, a precursor or a large ligand, or was on Mo or a compound.", "A random 75 early fragments were searched again, about three times as hard and from another seed. In rev-vdW-DF2 that found a state over 0.1 eV lower (3% of a mean formation energy) in 6 of them, by at most 0.8 eV. The larger ones among them had had about 50 to 65 starts on PET-MAD, where later ones have 112."], "formation_energy_eV": {"reaction": "4 CH4(g) → CH3C(CH2)CH2* + 4.5 H2(g)", "rev-vdW-DF2": 1.42, "r²SCAN+rVV10": 1.46, "optB88-vdW": 1.61, "RPBE": 3.02, "range": "1.60 eV, 85% of their mean size (0.19 eV without RPBE)", "signs": "agree"}, "in_rev-vdW-DF2": {"bonded": "C to 3 W; H to 1 W (×2); C to 1 W; C to 2 W", "bonds_to_the_slab_Å": {"C1–W(s)": [2.35, 2.37, 2.41], "H2–W(s)": [2.08], "C4–W(s)": [2.17], "C5–W(s)": [2.29, 2.43], "H6–W(s)": [2.1]}, "own_bonds_Å": {"C1–H2": 1.16, "C1–C4": 1.49, "C4–C5": 1.47, "C5–H6": 1.15, "C4–C8": 1.5}, "bader_charge_e": -0.97, "bader_charges_e": {"C1": -0.47, "C4": -0.16, "C5": -0.41, "C8": 0.04}, "work_function_eV": {"clean": 5.02, "with_it": 4.36}, "d_band_centre_of_the_bonded_atoms_when_clean_eV": 0.0, "largest_move_of_a_slab_atom_Å": 0.1, "wavenumbers_cm-1": "120 132 196 233 247 338 369 444 465 520 664 688 787 956 974 994 1022 1044 1124 1200 1232 1285 1344 1357 1423 1429 2300 2437 2695 2885 2905 2971 3004", "poses_and_their_eV_above_it_on_the_structures_mesh": [["C to 3 W; H to 1 W (×2); C to 1 W; C to 2 W", 0.0], ["C to 2 W; H to 1 W (×2); C to 1 W; C to 3 W", 0.0], ["C to 2 W; C to 1 W; C to 3 W; H to 1 W", 0.14]], "structure_Å": "C1 0.00 0.00 1.73; H2 -1.02 -0.47 2.01; H3 0.79 -0.67 2.17; C4 0.15 1.39 2.23; C5 -0.96 2.28 1.87; H6 -2.00 1.84 2.08; H7 -0.92 3.27 2.36; C8 1.11 1.71 3.35; H9 2.05 1.15 3.23; H10 1.35 2.78 3.35; H11 0.67 1.45 4.33; W(s) -1.48 -0.86 0.02; W(s) 0.36 1.68 0.09; W(s) 1.31 -0.93 0.00; W(s) -2.45 1.77 0.03"}, "run_times": ["a search for a fragment's poses with the learned potential PET-MAD (75 atoms): 316 s on 16 vCPUs (AMD EPYC).", "relaxations with a learned potential, and not DFT (75 atoms): 14 s on one shared H100.", "rev-vdW-DF2 relaxation of a slab, 4 runs (64 to 75 atoms): 78 to 605 s each on 16 vCPUs (AMD EPYC, Intel Xeon).", "rev-vdW-DF2 single point on a slab, with a search for lower electronic states, 3 runs (64 to 75 atoms): 122 to 391 s each on 16 vCPUs (AMD EPYC, Intel Xeon).", "r²SCAN+rVV10 single point on a slab, with a search for lower electronic states, 2 runs (64 to 75 atoms): 151 to 186 s each on 16 vCPUs (AMD EPYC).", "optB88-vdW single point on a slab, with a search for lower electronic states, 2 runs (64 to 75 atoms): 45 to 52 s each on 16 vCPUs (AMD EPYC).", "RPBE single point on a slab, with a search for lower electronic states, 2 runs (64 to 75 atoms): 29 to 41 s each on 16 vCPUs (AMD EPYC, Intel Xeon).", "rev-vdW-DF2 force constants of an adsorbate by finite differences in the DFT code, 2 runs (75 atoms): 879 to 1,032 s each on 16 vCPUs (AMD EPYC)."]}